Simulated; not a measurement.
{"formula": "KBeGaAs2", "space_group": "C2/m", "property": "band gap", "method": {"name": "HSE06, without phonons or spin–orbit coupling, but for the values that name the coupling", "program": "dft", "known_error": "In our tests on 150 semiconductors to which it gave 1 to 4 eV, HSE06 missed the measured gap by 0.3 eV on average, and was up to about 1 eV too narrow in ionic ones."}, "notes": ["Coordinates of k are in the reciprocal axes of the conventional cell."], "structure": {"cell": {"a": 12.564, "b": 3.948, "c": 9.482, "beta": 96.81}, "sites": [["K", "4i", 0.1528, 0, 0.1609], ["Be", "4i", 0.1775, 0, 0.5718], ["Ga", "4i", 0.4507, 0, 0.3217], ["As", "4i", 0.1242, 0, 0.8033], ["As", "4i", 0.3644, 0, 0.5562]], "relaxed_in": "r²SCAN", "starting_structure": "a calculated one from the Alexandria database"}, "values": {"band_gap_eV": 1.49, "gap_type": "indirect, but nearly direct", "valence_top_at": "zone-boundary point k = (0, 0, 0.5)", "conduction_bottom_at": "Γ", "least_direct_gap_eV": 1.51, "least_direct_gap_at": "Γ", "band_gap_with_spin_orbit_eV": 1.45}, "ground_state": {"method": "r²SCAN", "program": "dft", "energy_above_hull_meV_per_atom": 60, "band_gap_eV": 1.19, "magnetic_order": "none"}, "notes_on_the_results": {"notes": ["The gap with spin–orbit coupling is HSE06's, less the 0.04 eV that the coupling takes from the gap in r²SCAN on this structure."]}, "run_times": {"this_property": ["HSE06 single point with band energies (10 atoms, 96 k-points, bands at 4 k-points): 39 s on 16 vCPUs (Intel Xeon).", "r²SCAN+SOC single point with band energies (10 atoms, 48 k-points, with a search for the band edges over many further k-points): 16 s on 16 vCPUs (Intel Xeon).", "Together these used 15 vCPU-minutes.", "Of these, the runs added for a study of the band edges with spin–orbit coupling (methods run: r²SCAN+SOC) used 4.3 vCPU-minutes.", "A calculation may also rest on runs that weren't added for it."]}}